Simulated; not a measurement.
{"formula": "BiSiTe3", "space_group": "P-31m", "property": "large polarons", "method": {"name": "r²SCAN+rVV10, by Fröhlich's model and Feynman's solution of it, from the band masses, the Born charges and the vibrations at Γ, with the response to a field in r²SCAN", "program": "dft", "known_error": "In our tests on six simple semiconductors and halides, the electrons' coupling lay within 20% of the value that follows from measurements in five (listed by Devreese, arXiv:cond-mat/0004497) and was half of it in CuCl (whose measured phonon we took from memory), and holes, edges of d or f bands and compounds of Pb, Bi or Po weren't tested."}, "notes": ["Spin–orbit coupling is left out. Where the edge is made of the p, d or f levels of Bi or Te, it can change a mass severalfold, and the other values change with the mass.", "Masses are in electron masses, at the polar phonons' energy from each band edge, and α is the Fröhlich coupling. The model leaves out short-range forces, which can trap a carrier whatever its α.", "Here k is in the reciprocal vectors of the cell that is given.", "The remaining notes are on the crystal's structure and ground state.", "The ground state's two gaps alone don't show whether spin–orbit coupling has inverted the bands.", "Without spin–orbit coupling, the gap in r²SCAN+rVV10 of a compound of Pb, Bi or Po can be far wider than the real one, as it is in PbTe and Bi₂Te₃.", "With spin–orbit coupling a gap in r²SCAN+rVV10 is usually too narrow, unless the bands are inverted, so it needn't be nearer the real one than the gap without."], "caution": "Some of these results are doubtful; see the notes after them.", "values": {"electron_frohlich_coupling": 0.525, "electron_polaron_binding_meV": 7.9, "electron_polaron_mass_m_e": 0.27, "hole_frohlich_coupling": 1.0, "hole_polaron_binding_meV": 15, "hole_polaron_mass_m_e": 0.85, "mean_longitudinal_polar_phonon_meV": 15}, "structure": {"cell": {"a": 7.294, "c": 7.307}, "sites": [["Bi", "2c", "1/3", "2/3", 0], ["Si", "2e", 0, 0, 0.1583], ["Te", "6k", 0.3265, 0, 0.2724]], "relaxed_in": "r²SCAN+rVV10", "starting_structure": "a calculated one, made by putting other elements into a structure from the Materials Project or the Crystallography Open Database and relaxing it with the learned potential PET-OMat"}, "ground_state": {"method": "r²SCAN+rVV10", "program": "dft", "energy_above_hull_meV_per_atom": 0, "magnetic_order": "none"}, "notes_on_the_results": {"notes": ["ε∞ is 13.26 and ε₀ is 25.9, and 1/ε∞ − 1/ε₀, as a mean over directions, is 0.0342. The longitudinal polar modes that screen most lie between 12 and 18 meV.", "Electrons, at a point near k = (0.33, 0.33, 0.08): the conductivity mass is 0.24, and α uses ⟨√m⟩² = 0.25. Summed over the polar modes, α is 0.52, and with a mean phonon of 15 meV the length √(ħ/2mω) is 32.1 Å. The polaron is bound by 7.9 meV, and its mass is 0.27. Another valley, 0.10 eV further from the gap, is left out.", "Holes, at A: the conductivity mass is 0.65, and α uses ⟨√m⟩² = 0.88. Summed over the polar modes, α is 1.00, and with a mean phonon of 15 meV the length √(ħ/2mω) is 16.9 Å. The polaron is bound by 15.4 meV, and its mass is 0.85. With the band's anisotropy, the coupling is taken to add to the polaron's mass as α = 1.44 would in a round band. By direction and band, the masses run from about 0.24 to 2.0 or more, so one mass stands for them only roughly.", "With so narrow a calculated gap, ε∞ and a light band's mass can be far off, and the polarons' values with them.", "Spin–orbit coupling more than halves the gap in r²SCAN+rVV10, so these values, which leave it out, may be far off."]}, "run_times": {"this_property": ["r²SCAN+rVV10 finite-difference Γ-point phonons with their ground state (10 atoms, 81 k-points): 3.1 min on 16 vCPUs (Intel Xeon).", "r²SCAN DFPT permittivity and Born charges with their ground state, 2 runs (10 atoms): 4.5 min (81 k-points, 160-point k-mesh for the field's response in a reduced basis) and 28 min (7×7×7 k-mesh, 12×12×12 k-mesh for the field's response in a reduced basis) on 16 vCPUs.", "r²SCAN+rVV10 single point with band energies, 2 runs (10 atoms, 4×4×4 k-mesh): 12 s (bands at 71 k-points) and 15 s (bands at 56 k-points) on 16 vCPUs.", "r²SCAN+rVV10 single point with band energies, 3 runs (10 atoms, 4×4×4 k-mesh): from 8 s to 9 s (both of those: bands at 3 k-points) on 4 vCPUs (AMD EPYC), summing to 26 s.", "Together these used 9.8 vCPU-hours."]}}